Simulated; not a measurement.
{"formula": "HfW2O8", "space_group": "P2_13", "property": "Raman spectrum", "method": {"name": "harmonic modes at Γ, from force constants, Born charges and Raman tensors by perturbation theory in r²SCAN, with Placzek's formula for a powder's areas at 532 nm and 300 K, off resonance", "program": "The DFT code, with our own scripts for the modes, their symmetries and their areas", "known_error": "In our tests on 40 insulators, half of 110 measured Raman lines were met within 1.4%, and nine in ten within 7%; the line of largest area was the one that is measured strongest in 8 of 10 crystals (whose spectra we took from memory), and no efficiency was set against a measured one."}, "notes": ["Strongest means of largest area. Widths aren't calculated, and a narrow line may stand taller.", "Only a few kinds of bond are examined in naming a mode's motion, so it may also stretch others.", "Polar modes are given at their transverse frequencies, with only the Raman area that is scattered within about 15 cm⁻¹ of those. Their longitudinal and oblique waves scatter at other frequencies, and are left out of the lines, the total and the shares.", "The values leave out spin–orbit coupling.", "The remaining notes are on the crystal's structure and ground state.", "In a wide-gap oxide of Ti, V, Nb, Ta, Mo or W, the gap in r²SCAN is typically 0 to 15% below the measured edge of absorption, by our tests."], "caution": "Some of these results are doubtful; see the notes after them.", "structure": {"cell": {"a": 9.171}, "sites": [["Hf", "4a", 0.2515, 0.2515, 0.2515], ["W", "4a", 0.5913, 0.5913, 0.5913], ["W", "4a", 0.8509, 0.8509, 0.8509], ["O", "4a", 0.4834, 0.4834, 0.4834], ["O", "4a", 0.7418, 0.7418, 0.7418], ["O", "12b", 0.038, 0.8069, 0.8178], ["O", "12b", 0.0446, 0.3028, 0.188]], "relaxed_in": "r²SCAN", "starting_structure": "a calculated one from the Materials Project"}, "values": {"lines_allowed_by_symmetry": 54, "strongest_line_cm-1": 1042, "strongest_line_percent_of_area": 22, "strongest_line_efficiency_1e-9_per_cm_per_sr": 180, "total_efficiency_1e-9_per_cm_per_sr": 820, "lines": [{"frequency_cm-1": 39, "symmetry": "T", "area_percent_of_strongest": null, "kinetic_energy_and_motion": "W 48%, Hf 28%, O 24%; shifts WO₄ groups"}, {"frequency_cm-1": 40, "symmetry": "E", "area_percent_of_strongest": null, "kinetic_energy_and_motion": "W 46%, Hf 27%, O 27%; shifts WO₄ groups"}, {"frequency_cm-1": 55, "symmetry": "A", "area_percent_of_strongest": 1, "kinetic_energy_and_motion": "W 71%, O 21%; shifts WO₄ groups"}, {"frequency_cm-1": 64, "symmetry": "T", "area_percent_of_strongest": 1, "kinetic_energy_and_motion": "W 61%, O 31%; shifts WO₄ groups"}, {"frequency_cm-1": 68, "symmetry": "T", "area_percent_of_strongest": 2, "kinetic_energy_and_motion": "O 66%, W 30%"}, {"frequency_cm-1": 73, "symmetry": "A", "area_percent_of_strongest": 34, "kinetic_energy_and_motion": "W 73%, O 24%; shifts WO₄ groups"}, {"frequency_cm-1": 75, "symmetry": "T", "area_percent_of_strongest": "<1", "kinetic_energy_and_motion": "O 60%, W 31%"}, {"frequency_cm-1": 94, "symmetry": "T", "area_percent_of_strongest": 10, "kinetic_energy_and_motion": "W 73%, O 27%; shifts WO₄ groups"}, {"frequency_cm-1": 97, "symmetry": "E", "area_percent_of_strongest": "<1", "kinetic_energy_and_motion": "O 57%, W 36%"}, {"frequency_cm-1": 103, "symmetry": "T", "area_percent_of_strongest": "<1", "kinetic_energy_and_motion": "O 74%, W 18%; turns WO₄ groups"}, {"frequency_cm-1": 121, "symmetry": "A", "area_percent_of_strongest": "<1", "kinetic_energy_and_motion": "O 53%, Hf 37%"}, {"frequency_cm-1": 129, "symmetry": "T", "area_percent_of_strongest": "<1", "kinetic_energy_and_motion": "O 82%; turns WO₄ groups"}, {"frequency_cm-1": 143, "symmetry": "E", "area_percent_of_strongest": 25, "kinetic_energy_and_motion": "O 77%, Hf 20%; turns WO₄ groups"}, {"frequency_cm-1": 165, "symmetry": "T", "area_percent_of_strongest": "<1", "kinetic_energy_and_motion": "O 64%, Hf 27%"}, {"frequency_cm-1": 169, "symmetry": "T", "area_percent_of_strongest": "<1", "kinetic_energy_and_motion": "O 51%, W 35%"}, {"frequency_cm-1": 170, "symmetry": "E", "area_percent_of_strongest": 4, "kinetic_energy_and_motion": "W 46%, O 41%; shifts WO₄ groups"}, {"frequency_cm-1": 175, "symmetry": "T", "area_percent_of_strongest": "<1", "kinetic_energy_and_motion": "Hf 43%, W 30%, O 27%"}, {"frequency_cm-1": 180, "symmetry": "T", "area_percent_of_strongest": "<1", "kinetic_energy_and_motion": "O 62%, Hf 30%"}, {"frequency_cm-1": 196, "symmetry": "T", "area_percent_of_strongest": "<1", "kinetic_energy_and_motion": "O 47%, Hf 39%"}, {"frequency_cm-1": 209, "symmetry": "A", "area_percent_of_strongest": 3, "kinetic_energy_and_motion": "O 50%, Hf 46%"}, {"frequency_cm-1": 214, "symmetry": "E", "area_percent_of_strongest": 10, "kinetic_energy_and_motion": "O 63%, Hf 26%"}, {"frequency_cm-1": 218, "symmetry": "A", "area_percent_of_strongest": 1, "kinetic_energy_and_motion": "O 97%; turns WO₄ groups"}, {"frequency_cm-1": 219, "symmetry": "T", "area_percent_of_strongest": "<1", "kinetic_energy_and_motion": "O 73%, Hf 17%"}, {"frequency_cm-1": 239, "symmetry": "T", "area_percent_of_strongest": "<1", "kinetic_energy_and_motion": "O 71%, Hf 17%"}, {"frequency_cm-1": 286, "symmetry": "A", "area_percent_of_strongest": 2, "kinetic_energy_and_motion": "O 87%; bends WO₄ groups"}, {"frequency_cm-1": 287, "symmetry": "T", "area_percent_of_strongest": "<1", "kinetic_energy_and_motion": "O 65%, W 32%; bends WO₄ groups"}, {"frequency_cm-1": 287, "symmetry": "E", "area_percent_of_strongest": 1, "kinetic_energy_and_motion": "O 83%, W 16%; bends WO₄ groups"}, {"frequency_cm-1": 295, "symmetry": "T", "area_percent_of_strongest": "<1", "kinetic_energy_and_motion": "O 94%; bends WO₄ groups"}, {"frequency_cm-1": 300, "symmetry": "T", "area_percent_of_strongest": 3, "kinetic_energy_and_motion": "O 83%, W 16%; bends WO₄ groups"}, {"frequency_cm-1": 306, "symmetry": "T", "area_percent_of_strongest": "<1", "kinetic_energy_and_motion": "O 84%; bends WO₄ groups"}, {"frequency_cm-1": 310, "symmetry": "E", "area_percent_of_strongest": 5, "kinetic_energy_and_motion": "O 89%; bends WO₄ groups"}, {"frequency_cm-1": 321, "symmetry": "T", "area_percent_of_strongest": "<1", "kinetic_energy_and_motion": "O 85%; bends WO₄ groups"}, {"frequency_cm-1": 331, "symmetry": "E", "area_percent_of_strongest": 10, "kinetic_energy_and_motion": "O 85%; bends WO₄ groups"}, {"frequency_cm-1": 335, "symmetry": "T", "area_percent_of_strongest": 8, "kinetic_energy_and_motion": "O 88%; bends WO₄ groups"}, {"frequency_cm-1": 341, "symmetry": "T", "area_percent_of_strongest": 13, "kinetic_energy_and_motion": "O 93%; bends WO₄ groups"}, {"frequency_cm-1": 351, "symmetry": "A", "area_percent_of_strongest": 4, "kinetic_energy_and_motion": "O 87%; bends WO₄ groups"}, {"frequency_cm-1": 362, "symmetry": "T", "area_percent_of_strongest": "<1", "kinetic_energy_and_motion": "O 93%; bends WO₄ groups"}, {"frequency_cm-1": 384, "symmetry": "T", "area_percent_of_strongest": "<1", "kinetic_energy_and_motion": "O 98%; bends WO₄ groups"}, {"frequency_cm-1": 389, "symmetry": "E", "area_percent_of_strongest": 16, "kinetic_energy_and_motion": "O 99%; bends WO₄ groups"}, {"frequency_cm-1": 393, "symmetry": "T", "area_percent_of_strongest": "<1", "kinetic_energy_and_motion": "O 98%; bends WO₄ groups"}, {"frequency_cm-1": 756, "symmetry": "T", "area_percent_of_strongest": 9, "kinetic_energy_and_motion": "O 90%; stretches W–O antisymmetrically"}, {"frequency_cm-1": 760, "symmetry": "E", "area_percent_of_strongest": 16, "kinetic_energy_and_motion": "O 90%; stretches W–O antisymmetrically"}, {"frequency_cm-1": 771, "symmetry": "T", "area_percent_of_strongest": "<1", "kinetic_energy_and_motion": "O 89%; stretches W–O antisymmetrically"}, {"frequency_cm-1": 811, "symmetry": "E", "area_percent_of_strongest": 79, "kinetic_energy_and_motion": "O 90%; stretches W–O antisymmetrically"}, {"frequency_cm-1": 812, "symmetry": "T", "area_percent_of_strongest": 10, "kinetic_energy_and_motion": "O 90%; stretches W–O antisymmetrically"}, {"frequency_cm-1": 871, "symmetry": "A", "area_percent_of_strongest": 6, "kinetic_energy_and_motion": "O 92%; stretches W–O"}, {"frequency_cm-1": 878, "symmetry": "T", "area_percent_of_strongest": 3, "kinetic_energy_and_motion": "O 91%; stretches W–O"}, {"frequency_cm-1": 915, "symmetry": "T", "area_percent_of_strongest": 32, "kinetic_energy_and_motion": "O 92%; stretches W–O antisymmetrically"}, {"frequency_cm-1": 941, "symmetry": "A", "area_percent_of_strongest": 38, "kinetic_energy_and_motion": "O 92%; stretches W–O antisymmetrically"}, {"frequency_cm-1": 1009, "symmetry": "T", "area_percent_of_strongest": "<1", "kinetic_energy_and_motion": "O 94%; stretches W–O"}, {"frequency_cm-1": 1024, "symmetry": "T", "area_percent_of_strongest": "<1", "kinetic_energy_and_motion": "O 98%; stretches W–O"}, {"frequency_cm-1": 1037, "symmetry": "A", "area_percent_of_strongest": "<1", "kinetic_energy_and_motion": "O 97%; stretches W–O"}, {"frequency_cm-1": 1038, "symmetry": "T", "area_percent_of_strongest": 2, "kinetic_energy_and_motion": "O 97%; stretches W–O"}, {"frequency_cm-1": 1042, "symmetry": "A", "area_percent_of_strongest": 100, "kinetic_energy_and_motion": "O 100%; stretches W–O symmetrically"}], "optical_modes_by_where_symmetry_allows_them": {"Raman": "11A + 11E", "Raman and infrared": "32T"}, "mean_electronic_permittivity": 3.31}, "ground_state": {"method": "r²SCAN", "program": "dft", "energy_above_hull_meV_per_atom": 40, "magnetic_order": "none"}, "notes_on_the_results": {"notes": ["Its lines under 50 cm⁻¹ aren't counted among the strongest, in the shares or in the efficiencies. They lie close to the laser's own line, and their areas go nearly as the inverse square of an unsure frequency. As calculated, and in percent of the strongest line above 50 cm⁻¹, those areas are under 1 at 39 and 25 at 40 cm⁻¹.", "The line at 811 cm⁻¹ is 79% as strong as the strongest, so the calculation's error could make them change places.", "In the vibration at 1042 cm⁻¹, with the largest move of an atom taken as 0.1 Å, the first-order changes of length include +0.04 to +0.10 Å for W–O (1.71 to 1.81 Å long, and changing most at 1.79) and −0.10 to −0.06 Å for Hf–O (2.04 to 2.09 Å long, and changing most at 2.09).", "A separate calculation of its harmonic spectrum, by frozen waves, found no imaginary mode at its own wavevectors."]}, "run_times": {"this_property": ["r²SCAN DFPT Γ-point phonons, permittivity and Born charges with their ground state (44 atoms, 3×3×3 k-mesh, further k-points of its own for the field's response): 4.9 min on 16 vCPUs (AMD EPYC).", "r²SCAN DFPT Raman tensors and χ⁽²⁾ with their ground state (44 atoms, 2×2×2 k-mesh, further k-points of its own for the field's response): 3.5 min on 16 vCPUs (AMD EPYC).", "Together these used 2.2 vCPU-hours."]}}